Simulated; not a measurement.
{"title": "First ligand exchange, on hydroxylated monoclinic HfO₂(-111), with 2.3 terminal OH and 2.3 bridging OH per nm²: VO(OiPr)₃ binds at O–H and loses OiPr as iPrOH", "sort": "first ligand exchange", "process": "Steps of this sort occur in a precursor's half-cycle of atomic layer deposition. These molecules and this surface are one of many combinations that were calculated for comparison, and need not be a working process.", "equation": "O–H* + VO(OiPr)₃ → O–VO(OiPr)₂* + iPrOH", "notation": "A star marks what is bound to the surface. OiPr is isopropoxo.", "surface": "hydroxylated monoclinic HfO₂(-111), with 2.3 terminal OH and 2.3 bridging OH per nm²", "molecules": ["VO(OiPr)₃, triisopropoxooxovanadium", "iPrOH, isopropanol"], "series": [{"series": "on several surfaces: VO(OiPr)₃ binds at X–H and loses OiPr as iPrOH", "what_changes": "the surface", "here": "hydroxylated monoclinic HfO₂(-111), with 2.3 terminal OH and 2.3 bridging OH per nm²"}, {"series": "on hydroxylated monoclinic HfO₂(-111), with 2.3 terminal OH and 2.3 bridging OH per nm²: VOL₃ binds at O–H and loses L as HL", "what_changes": "the ligand L", "here": "OiPr"}], "method": {"slab": "The slab was cut from the bulk crystal, with 3 trilayers, of which the lowest is held. Water was split on it, at places that were sought with the learned potential PET-MAD and ranked in r²SCAN+rVV10. Its back has the same ending, which is held too. The cell has r²SCAN+rVV10's own lattice constants. A terminal OH can lean over to bridge two Hf at almost no change of energy, so an adsorbate can move it. On the like face of ZrO₂ every OH is bridging. For this record DFT relaxed all but the 45 held atoms of the slab's 126 (Hf₃₆H₁₂O₇₈), in a periodic cell of 11.87 by 12.09 Å at 114° (1.31 nm²) that is 27.5 Å high.", "dft": "Plane-wave PAW DFT in our DFT code, with a cutoff of 540 eV (around which the plane waves fade out), the Γ point alone, Gaussian smearing of 0.01 eV and a dipole correction. Each gas is one molecule in a box, at the same cutoff. Structures were converged on r²SCAN+rVV10's own forces, to 0.03 eV/Å unless a doubt says otherwise, by our optimiser, in which a learned potential only chooses the next point. Each energy is then a single point with a search for lower electronic states, magnetic ones included. The values in HSE06-D3(BJ), rev-vdW-DF2, RPBE and ωB97M-V are such single points on r²SCAN+rVV10's structures, and not those methods' own minima or saddles. RPBE has no dispersion term, so can put a state that dispersion binds, as it does a large adsorbed molecule, far too high.", "search": "Paths were searched with the potential PET-MAD (PET-MAD-S 1.6, learned from r²SCAN without spin), with D3(BJ) added. From 26 choices of reacting atoms it relaxed 237 poses with the bonds half made, tried to climb from 34 of them to saddles, and drove the bonds from 20 other starts, and found 23 paths, repeats included. The choices were of these sorts: at an OH bonded to one Hf, with that group's own hydrogen; at an OH bonded to two Hf, with that group's own hydrogen; at an OH bonded to two Hf, with the proton of a neighbour, an OH bonded to one Hf; at an OH bonded to one Hf, with the proton of a neighbour, an OH bonded to two Hf; at an O atom bonded to three Hf, with the proton of a neighbour, an OH bonded to two Hf; at an O atom bonded to three Hf, with the proton of a neighbour, an OH bonded to one Hf; at an OH bonded to one Hf, with that group's own hydrogen, from a start that also touches an O atom bonded to three Hf; at an OH bonded to two Hf, with that group's own hydrogen, from a start that also touches an OH bonded to one Hf; and 2 more. A second learned potential made 189 further searches for saddles and relaxed 200 poses of the adsorbed gas. 8 of the lowest paths were then tried in DFT. The record gives one that runs downhill from the gas if there is one, and otherwise the lowest, preferring those without side reactions. Each saddle has a negative curvature in DFT, and was followed down on both sides. A lower path, or another reaction altogether, may exist. Any barrier between the gas and the path's start wasn't searched for in DFT.", "zero_point_terms": "They are harmonic, from the vibrations of 14 atoms at and around the reacting bonds, with all the others held. Each is for r²SCAN+rVV10's own states, and needn't suit a method whose value is between others. None is given for a value whose free molecule isn't wholly among those atoms.", "warnings": "The optimiser's points go through the program's interface for dynamics, which can warn of a trajectory's energy whenever the search jumps to an unrelated structure. A real change of electronic state at a given structure shows against its single point, and is then listed as a doubt."}, "known_errors": ["This sort of step missed our check against measurements. Against 4 measured apparent activation energies, of silanes with silica's OH and of water with Al–CH₃, with zero-point terms added, r²SCAN+rVV10 was off by 0.27 eV on average (31% of their mean size), and too low in 2. On the same structures the error was 0.26 eV (30%) in HSE06-D3(BJ), 0.28 eV (33%) in rev-vdW-DF2, 0.48 eV (56%) in RPBE. Of 5 differences over 0.3 eV between those cases, r²SCAN+rVV10 had the right sign in 3, and was off by 0.45 eV (55%) on average. One reference was measured in supercritical CO₂, and one is our slope through two measured rates. No barrier of a metal precursor, or on a nitride, was checked. As a rough test of energies, one molecule's ligand exchanges in r²SCAN+rVV10 released this share of a whole cycle's measured heat, which includes the film's condensation: 72% for Al₂O₃.", "In 97 random steps of this kind, searched with one potential, a second search with twice the tries found a path more than 0.1 eV lower, or one with no barrier, in 16, where barriers averaged 0.9 eV. Three slower ones hadn't ended, and neither search can find a mechanism that wasn't among its routes.", "On our structures, mostly of non-metals, VASP's single points repeated 133 of r²SCAN+rVV10's barriers to 0.008 eV on average (1% of their mean size), and 159 reaction energies to 0.012 eV (1%). A finer k-mesh moved such values by under 0.01 eV on average (under 1%), and by 0.17 eV at most.", "Energies are electronic ones, extrapolated to no smearing, with no zero-point, thermal or entropy terms and no spin–orbit coupling. They hold for this slab and coverage, and the slab's size wasn't varied for this case."], "doubts": ["Some of these results are doubtful; see the notes after them."], "reacting_bonds": {"site_and_mechanism": "at an OH bonded to one Hf, with the proton of a neighbour, an OH bonded to two Hf", "bonds_to_form": ["H118–O143", "V127–O121"], "bonds_to_break": ["O115–H118"], "pairs_that_the_search_drew_together": ["H124–O115"], "bonds_free_to_break_or_stay": ["V127–O143", "O121–H124"]}, "outcome": "One saddle was found on the path.", "values": [{"quantity": "barrier", "definition": "The energy of the saddle less that of the adsorbed complex. The path itself starts 0.13 eV above the latter, and no barrier between those two was calculated.", "eV": {"r²SCAN+rVV10": 0.46, "HSE06-D3(BJ)": 0.52, "rev-vdW-DF2": 0.39, "RPBE": 0.35, "ωB97M-V": 0.56}, "agreement": "The slab's 4 methods with dispersion span 0.17 eV, or 37% of r²SCAN+rVV10's value.", "zero_point_term_to_add_eV": {"r²SCAN+rVV10": -0.05}}, {"quantity": "saddle's energy from the gas", "definition": "The energy of the saddle less that of the reactants apart. It's negative where the saddle lies below the gas's level.", "eV": {"r²SCAN+rVV10": -2.25, "HSE06-D3(BJ)": -2.26, "rev-vdW-DF2": -1.73, "RPBE": 1.01, "ωB97M-V": -2.22}, "agreement": "The slab's 4 methods with dispersion agree on the sign, and span 0.53 eV, or 24% of r²SCAN+rVV10's value. RPBE, without dispersion, has the opposite sign to r²SCAN+rVV10."}, {"quantity": "largest rise", "definition": "Each method's own largest rise from one state to a later one, between the reactants and the products, among the states that it calculated. In r²SCAN+rVV10 it's from the adsorbed complex to the path's end.", "eV": {"r²SCAN+rVV10": 0.46, "HSE06-D3(BJ)": 0.52, "rev-vdW-DF2": 0.39, "RPBE": 1.01, "ωB97M-V": 0.56}, "agreement": "The slab's 4 methods with dispersion span 0.17 eV, or 37% of r²SCAN+rVV10's value.", "zero_point_term_to_add_eV": {"r²SCAN+rVV10": -0.02}}, {"quantity": "adsorption energy", "definition": "The energy of the adsorbed complex less that of the reactants apart. It's negative where the gas binds, before it reacts. Only places near the reacting sites were searched.", "eV": {"r²SCAN+rVV10": -2.72, "HSE06-D3(BJ)": -2.78, "rev-vdW-DF2": -2.12, "RPBE": 0.66, "ωB97M-V": -2.79}, "agreement": "The slab's 4 methods with dispersion agree on the sign, and span 0.67 eV, or 25% of r²SCAN+rVV10's value. RPBE, without dispersion, has the opposite sign to r²SCAN+rVV10."}, {"quantity": "reaction energy", "definition": "The energy of the products apart less that of the reactants apart. It's negative where the step releases energy. The surface after was relaxed from this path's end, and may not be in its lowest form.", "eV": {"r²SCAN+rVV10": -2.46, "HSE06-D3(BJ)": -2.63, "rev-vdW-DF2": -2.0, "RPBE": -0.41, "ωB97M-V": -2.62}, "agreement": "The slab's 4 methods with dispersion agree on the sign, and span 0.63 eV, or 26% of r²SCAN+rVV10's value. RPBE, without dispersion, has the same sign as r²SCAN+rVV10."}, {"quantity": "reaction energy before anything leaves", "definition": "The energy of the path's end less that of the reactants apart.", "eV": {"r²SCAN+rVV10": -2.25, "HSE06-D3(BJ)": -2.26, "rev-vdW-DF2": -1.73, "RPBE": 0.99, "ωB97M-V": -2.24}, "agreement": "The slab's 4 methods with dispersion agree on the sign, and span 0.53 eV, or 24% of r²SCAN+rVV10's value. RPBE, without dispersion, has the opposite sign to r²SCAN+rVV10."}, {"quantity": "desorption energy of what leaves", "definition": "The energy of the products apart less that of the path's end. It includes the surface's relaxation afterwards, and no barrier to it was searched for.", "eV": {"r²SCAN+rVV10": -0.2, "HSE06-D3(BJ)": -0.37, "rev-vdW-DF2": -0.27, "RPBE": -1.4, "ωB97M-V": -0.38}, "agreement": "The slab's 4 methods with dispersion agree on the sign, and span 0.18 eV, or 90% of r²SCAN+rVV10's value. RPBE, without dispersion, has the same sign as r²SCAN+rVV10."}], "notes": ["A separate search over sites and conformers found no product of this equation alone that lies more than 0.05 eV below this path's.", "No rate is given, since the barrier or the vibrations that were calculated don't support one."], "states": {"about": "All of these are r²SCAN+rVV10's, unless a key names another method. An atom's number is its place in the cell, and a bonded neighbour is any atom within about 1.3 times the sum of the covalent radii, which at a saddle can be a mere contact. Energies count from the surface before the step, with any arriving gas far away. An imaginary wavenumber is from DFT's curvature along a direction that the optimiser's model gave, so its size is a lower limit. Stiff vibrations are the harmonic ones above 1300 cm⁻¹, of the atoms around the reacting bonds alone. A slab's gap and edges are those of the whole thin slab at its k-points, surface states and underside included, so they aren't the material's own. Where a molecule has no bound empty level, its LUMO is a state of its box. The dipole is the whole cell's, and is positive where its positive end is on top.", "in_order": [{"state": "the surface before the step", "is": "a minimum", "lengths_Å": {"O115–H118": 0.99, "H124–O115": 3.28, "O121–H124": 0.96}, "stiff_vibrations_per_cm": [3170, 3842], "bonded_neighbours_Å": {"O115": "H118 0.99, Hf108 2.12, Hf92 2.17", "H118": "O115 0.99", "O121": "H124 0.96, Hf97 2.03", "H124": "O121 0.96"}, "bader_charges_e": {"O115": -1.32, "H118": 0.63, "O121": -1.25, "H124": 0.57}, "gap_eV": {"r²SCAN+rVV10": 4.86, "HSE06-D3(BJ)": 5.98}, "band_edges_from_the_vacuum_eV": {"r²SCAN+rVV10": {"highest_filled": -7.01, "lowest_empty": -2.15}, "HSE06-D3(BJ)": {"highest_filled": -7.74, "lowest_empty": -1.76}}, "dipole_e_Å": 0.01}, {"state": "the arriving gas", "is": "a molecule of VC₉H₂₁O₄", "lengths_Å": {"V127–O143": 1.77}, "stiff_vibrations_per_cm": [1303, 1349, 2994], "bonded_neighbours_Å": {"V127": "O128 1.59, O143 1.77, O132 1.77, O154 1.77", "O143": "C141 1.43, V127 1.77"}, "bader_charges_e": {"V127": 2.24, "O143": -1.09}, "homo_lumo_gap_eV": {"r²SCAN+rVV10": 4.06, "HSE06-D3(BJ)": 5.27}}, {"state": "the adsorbed complex", "is": "a minimum off the path, the lowest that was found with the gas whole, which may lie at another site", "energy_eV": -2.72, "lengths_Å": {"V127–O143": 1.74, "O132–Hf108": 2.14, "V127–O110": 1.97}, "stiff_vibrations_per_cm": [1339, 3020, 3208, 3826], "bonded_neighbours_Å": {"Hf108": "O95 2.01, O82 2.10, O87 2.12, O132 2.14, O115 2.19, O113 2.19, O110 2.28", "O110": "V127 1.97, Hf102 2.24, Hf108 2.28, Hf99 2.40", "V127": "O128 1.59, O143 1.74, O154 1.93, O110 1.97, O132 1.98", "O132": "C130 1.45, V127 1.98, Hf108 2.14", "O143": "C141 1.42, V127 1.74"}, "bader_charges_e": {"Hf108": 2.73, "O110": -1.32, "V127": 2.28, "O132": -1.19, "O143": -1.05, "sum over the atoms from the gas": -0.06}, "gap_eV": {"r²SCAN+rVV10": 2.87, "HSE06-D3(BJ)": 4.11}, "dipole_e_Å": 0.38, "other_bonds_since_the_reactants": "Hf102–O154, Hf108–O132 and O110–V127 formed"}, {"state": "the path's start", "is": "a minimum", "energy_eV": -2.58, "lengths_Å": {"H118–O143": 1.73, "V127–O121": 2.0, "O115–H118": 0.99, "H124–O115": 3.8, "V127–O143": 1.88, "O121–H124": 0.96}, "other_bonds_since_the_reactants": "Hf100–O132, Hf107–O154 and O109–V127 formed"}, {"state": "the saddle", "is": "a saddle", "energy_eV": -2.25, "lengths_Å": {"H118–O143": 1.09, "V127–O121": 1.94, "O115–H118": 1.37, "H124–O115": 3.44, "V127–O143": 2.13, "O121–H124": 0.96}, "angles_deg": {"O115–H118–O143": 175, "V127–O143–H118": 127, "O143–V127–O121": 78, "H124–O121–V127": 115}, "imaginary_wavenumber_per_cm": 80, "stiff_vibrations_per_cm": [1318, 1513, 1649, 3053, 3804], "bonded_neighbours_Å": {"O115": "Hf108 2.05, Hf92 2.05", "H118": "O143 1.09", "O121": "H124 0.96, V127 1.94, Hf97 2.18", "H124": "O121 0.96", "V127": "O128 1.58, O132 1.84, O154 1.91, O121 1.94, O143 2.13, O109 2.17", "O143": "H118 1.09, C141 1.44, V127 2.13"}, "bader_charges_e": {"O115": -1.31, "H118": 0.64, "O121": -1.21, "H124": 0.59, "V127": 2.29, "O143": -1.18}, "gap_eV": {"r²SCAN+rVV10": 2.38, "HSE06-D3(BJ)": 3.54}, "dipole_e_Å": 0.58, "other_bonds_since_the_reactants": "Hf100–O132, Hf107–O154 and O109–V127 formed"}, {"state": "the path's end", "is": "a minimum", "energy_eV": -2.25, "lengths_Å": {"H118–O143": 1.07, "V127–O121": 1.93, "O115–H118": 1.42, "H124–O115": 3.46, "V127–O143": 2.16, "O121–H124": 0.96}, "stiff_vibrations_per_cm": [1331, 1552, 1923, 3055, 3805], "bonded_neighbours_Å": {"O115": "Hf108 2.04, Hf92 2.04", "H118": "O143 1.07", "O121": "H124 0.96, V127 1.93, Hf97 2.18", "H124": "O121 0.96", "V127": "O128 1.58, O132 1.84, O154 1.91, O121 1.93, O143 2.16, O109 2.17", "O143": "H118 1.07, C141 1.44, V127 2.16"}, "bader_charges_e": {"O115": -1.31, "H118": 0.64, "O121": -1.21, "H124": 0.59, "V127": 2.29, "O143": -1.19}, "gap_eV": {"r²SCAN+rVV10": 2.37, "HSE06-D3(BJ)": 3.53}, "dipole_e_Å": 0.59, "other_bonds_since_the_reactants": "Hf100–O132, Hf107–O154 and O109–V127 formed"}, {"state": "the surface after the step", "is": "a minimum", "lengths_Å": {"V127–O121": 1.72, "H124–O115": 0.97, "O121–H124": 2.06}, "stiff_vibrations_per_cm": [3627], "bonded_neighbours_Å": {"O115": "H124 0.97, Hf108 2.15, Hf92 2.19", "O121": "V127 1.72, Hf97 2.12", "H124": "O115 0.97", "V127": "O128 1.59, O121 1.72, O132 1.87, O154 1.89, O109 2.17"}, "bader_charges_e": {"O115": -1.3, "O121": -1.09, "H124": 0.61, "V127": 2.25}, "gap_eV": {"r²SCAN+rVV10": 3.56, "HSE06-D3(BJ)": 4.79}, "band_edges_from_the_vacuum_eV": {"r²SCAN+rVV10": {"highest_filled": -6.8, "lowest_empty": -3.24}, "HSE06-D3(BJ)": {"highest_filled": -7.55, "lowest_empty": -2.76}}, "dipole_e_Å": 0.17, "other_bonds_since_the_reactants": "Hf100–O132, Hf107–O154 and O109–V127 formed"}, {"state": "the leaving gas", "is": "a molecule of C₃H₈O", "lengths_Å": {"H118–O143": 0.96}, "stiff_vibrations_per_cm": [1340, 1391, 2950, 3810], "bonded_neighbours_Å": {"H118": "O143 0.96", "O143": "H118 0.96, C141 1.43"}, "bader_charges_e": {"H118": 0.55, "O143": -1.11}, "homo_lumo_gap_eV": {"r²SCAN+rVV10": 6.3, "HSE06-D3(BJ)": 6.89}}]}, "structures": {"about": "Positions in Å of the reacting groups and the atoms that hold them, with the vacuum along +z. The slab is periodic in its plane, so two bonded atoms may be printed a cell apart. The minima and saddles are r²SCAN+rVV10's.", "the path's start": "Hf92 7.75 5.36 14.49; Hf97 8.26 9.38 14.68; Hf100 10.76 6.87 14.95; Hf107 11.27 10.88 15.22; Hf108 5.03 7.17 15.05; O109 10.20 8.90 15.41; O115 6.68 6.31 16.08; H118 7.26 6.84 16.68; O121 8.35 9.95 16.76; H124 7.49 9.86 17.17; V127 9.75 8.80 17.59; O128 9.94 9.01 19.15; C129 12.60 7.18 18.86; C130 11.50 6.44 18.13; C131 10.50 5.77 19.03; O132 10.86 7.35 17.19; H133 13.25 7.69 18.15; H134 12.18 7.92 19.55; H135 13.19 6.47 19.44; H136 11.98 5.69 17.49; H137 9.71 5.30 18.44; H138 11.01 4.99 19.61; H139 10.05 6.47 19.73; C140 6.83 6.27 19.20; C141 7.49 7.64 19.04; C142 6.46 8.76 19.07; O143 8.25 7.68 17.83; H144 6.40 6.20 20.20; H145 6.04 6.12 18.47; H146 7.56 5.47 19.08; H147 8.20 7.79 19.87; H148 5.81 8.70 18.20; H149 6.94 9.74 19.11; H150 5.83 8.67 19.96; C151 12.18 10.98 19.21; C152 11.19 11.50 18.18; C153 9.98 12.17 18.79; O154 10.79 10.47 17.25; H155 12.64 11.83 19.72; H156 12.97 10.41 18.72; H157 11.69 10.35 19.95; H158 11.73 12.25 17.57; H159 10.29 13.02 19.41; H160 9.30 12.53 18.01; H161 9.44 11.47 19.44", "the saddle": "Hf92 7.71 5.40 14.54; Hf97 8.25 9.37 14.65; Hf100 10.76 6.85 14.92; Hf107 11.28 10.87 15.19; Hf108 5.08 7.15 15.08; O109 10.19 8.90 15.42; O115 6.71 6.37 16.05; H118 7.56 6.95 16.95; O121 8.25 9.76 16.80; H124 7.40 9.54 17.20; V127 9.76 8.80 17.55; O128 9.77 8.92 19.12; C129 12.59 7.22 18.87; C130 11.52 6.46 18.13; C131 10.54 5.74 19.03; O132 10.84 7.35 17.21; H133 13.22 7.76 18.16; H134 12.16 7.93 19.58; H135 13.22 6.51 19.42; H136 12.01 5.73 17.48; H137 9.76 5.25 18.44; H138 11.09 4.97 19.59; H139 10.08 6.42 19.75; C140 6.80 5.89 19.10; C141 7.42 7.28 18.97; C142 6.36 8.38 19.04; O143 8.18 7.37 17.75; H144 6.33 5.80 20.08; H145 6.06 5.72 18.32; H146 7.57 5.12 19.01; H147 8.13 7.44 19.78; H148 5.69 8.33 18.18; H149 6.82 9.37 19.09; H150 5.75 8.26 19.94; C151 12.05 10.93 19.28; C152 11.10 11.46 18.23; C153 9.86 12.11 18.81; O154 10.73 10.43 17.28; H155 12.47 11.77 19.84; H156 12.88 10.39 18.81; H157 11.55 10.26 19.98; H158 11.65 12.20 17.64; H159 10.15 12.97 19.43; H160 9.21 12.47 18.01; H161 9.31 11.41 19.43", "the path's end": "Hf92 7.71 5.40 14.55; Hf97 8.25 9.37 14.65; Hf100 10.76 6.85 14.92; Hf107 11.28 10.87 15.19; Hf108 5.08 7.14 15.08; O109 10.19 8.90 15.42; O115 6.71 6.37 16.04; H118 7.59 6.96 16.99; O121 8.25 9.74 16.80; H124 7.40 9.55 17.21; V127 9.77 8.81 17.55; O128 9.77 8.93 19.13; C129 12.60 7.24 18.87; C130 11.53 6.47 18.14; C131 10.56 5.75 19.05; O132 10.84 7.36 17.21; H133 13.22 7.79 18.15; H134 12.16 7.95 19.57; H135 13.23 6.54 19.42; H136 12.02 5.74 17.49; H137 9.78 5.26 18.46; H138 11.11 5.00 19.62; H139 10.09 6.44 19.76; C140 6.80 5.89 19.12; C141 7.41 7.28 18.99; C142 6.36 8.37 19.03; O143 8.19 7.36 17.77; H144 6.32 5.80 20.09; H145 6.07 5.71 18.34; H146 7.57 5.12 19.04; H147 8.12 7.44 19.80; H148 5.70 8.32 18.15; H149 6.81 9.37 19.09; H150 5.73 8.26 19.91; C151 12.06 10.94 19.28; C152 11.10 11.47 18.24; C153 9.85 12.12 18.81; O154 10.73 10.44 17.29; H155 12.47 11.79 19.84; H156 12.89 10.42 18.81; H157 11.56 10.27 19.98; H158 11.64 12.21 17.64; H159 10.14 12.97 19.43; H160 9.20 12.47 18.01; H161 9.31 11.40 19.43"}, "notes_on_the_results": {"doubts": ["What leaves is still bonded at the path's end (V127–O143), yet its leaving costs little or nothing. The surface's rearrangement afterwards probably hides that cost, so the desorption energy and the largest rise may be far too low."]}, "run_times": ["search for the step's paths with the learned potential PET-MAD and D3(BJ) (161 atoms): 6,141 s on 16 vCPUs (Intel Xeon).", "first guesses at the step's saddles with the learned potential PET-MAD and D3(BJ) (161 atoms): 642 s on 16 vCPUs (AMD EPYC).", "searches for saddles and their ends with a learned potential, and not DFT, 3 runs (161 atoms): 27 to 539 s each on one shared H100.", "turning groups about their bonds, with no energies: 3 s on 4 vCPUs (Intel Xeon).", "relaxations with a learned potential, and not DFT, 2 runs (149 to 161 atoms): 35 to 57 s each on one shared H100.", "checks of the proposed structures with the learned potential PET-MAD and D3(BJ), 2 runs (161 atoms): 68 to 814 s each on 8 vCPUs (AMD EPYC, Intel Xeon).", "r²SCAN+rVV10 relaxation in our DFT code, with the learned potential PET-MAD choosing the steps, 10 runs (126 to 161 atoms): 44 to 328 s each on 16 vCPUs (AMD EPYC, Intel Xeon).", "r²SCAN+rVV10 single point in our DFT code, with a search for lower electronic states, 13 runs (126 to 161 atoms): 99 to 908 s each on 16 vCPUs (AMD EPYC, AMD EPYC 9755, Intel Xeon, Intel Xeon Platinum 8259CL).", "r²SCAN+rVV10 relaxation of a molecule in our DFT code, with the learned potential PET-MAD choosing the steps (35 atoms): 56 s on 16 vCPUs (Intel Xeon).", "r²SCAN+rVV10 single point of a molecule in our DFT code, with a search for lower electronic states (35 atoms): 51 s on 16 vCPUs (AMD EPYC).", "r²SCAN+rVV10 search for saddles and their ends in our DFT code, with the learned potential PET-MAD choosing the steps (161 atoms): 4,445 s on 16 vCPUs (Intel Xeon).", "search for the lowest product with the learned potential PET-MAD and D3(BJ) (161 atoms): 872 s on 16 vCPUs (AMD EPYC).", "r²SCAN+rVV10 relaxation of a molecule in our DFT code, with the learned potential PET-MAD choosing the steps, 2 runs (12 atoms): 32 to 43 s each on 8 vCPUs (AMD EPYC, Intel Xeon).", "r²SCAN+rVV10 single point of a molecule in our DFT code, with a search for lower electronic states, 2 runs (12 atoms): 37 to 38 s each on 8 vCPUs (AMD EPYC, AMD EPYC 9755).", "rev-vdW-DF2 single point of a molecule in our DFT code, with a search for lower electronic states (35 atoms): 38 s on 16 vCPUs (AMD EPYC).", "RPBE single point of a molecule in our DFT code, with a search for lower electronic states (35 atoms): 22 s on 16 vCPUs (AMD EPYC).", "HSE06-D3(BJ) single point of a molecule in our DFT code, with a search for lower electronic states (35 atoms): 92 s on 16 vCPUs (AMD EPYC).", "ωB97M-V single point of a molecule in our DFT code, with a search for lower electronic states (35 atoms): 306 s on 16 vCPUs (AMD EPYC).", "rev-vdW-DF2 single point of a molecule in our DFT code, with a search for lower electronic states (12 atoms): 19 s on 8 vCPUs (AMD EPYC 9755).", "RPBE single point of a molecule in our DFT code, with a search for lower electronic states (12 atoms): 11 s on 8 vCPUs (AMD EPYC 9755).", "HSE06-D3(BJ) single point of a molecule in our DFT code, with a search for lower electronic states (12 atoms): 43 s on 8 vCPUs (AMD EPYC 9755).", "ωB97M-V single point of a molecule in our DFT code, with a search for lower electronic states (12 atoms): 120 s on 8 vCPUs (Intel Xeon).", "rev-vdW-DF2 single point in our DFT code, with a search for lower electronic states (126 atoms): 54 s on 16 vCPUs (AMD EPYC).", "RPBE single point in our DFT code, with a search for lower electronic states (126 atoms): 48 s on 16 vCPUs (AMD EPYC).", "HSE06-D3(BJ) single point in our DFT code, with a search for lower electronic states (126 atoms): 24 s on one H200.", "ωB97M-V single point in our DFT code, with a search for lower electronic states (126 atoms): 51 s on one H200.", "rev-vdW-DF2 single points on 4 structures in our DFT code, with a search for lower electronic states (161 atoms): 865 s on 16 vCPUs (Intel Xeon).", "RPBE single points on 4 structures in our DFT code, with a search for lower electronic states (161 atoms): 478 s on 16 vCPUs (Intel Xeon).", "HSE06-D3(BJ) single points on 4 structures in our DFT code, with a search for lower electronic states (161 atoms): 95 s on one H100.", "ωB97M-V single points on 4 structures in our DFT code, with a search for lower electronic states (161 atoms): 265 s on one H100.", "r²SCAN+rVV10 force constants by finite differences in our DFT code, 6 runs (35 to 161 atoms): 631 to 3,956 s each on 16 vCPUs (AMD EPYC, Intel Xeon).", "r²SCAN+rVV10 force constants by finite differences in our DFT code (12 atoms): 156 s on 8 vCPUs (AMD EPYC 9755)."]}